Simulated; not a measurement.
{"formula": "Ba(O2)3", "space_group": "C2/c", "property": "magnetic ground state among collinear orders", "method": {"name": "r²SCAN", "program": "dft", "known_error": "On insulators without a U in our tests, it told rightly whether a magnet has a net moment or is an antiferromagnet in 124 of 135, missed measured ordered moments by 0.4 μB on average, and gave an order to 9 of 22 that really have none. Its competing phases and elements may have used one too. Put on one zero, their energies agreed within 0.13 meV per atom in nine of ten, but about one magnetic run in fifty ended in another state."}, "notes": ["The moments are spins alone, and a site's is that within a sphere whose radius is about 0.4 of its atom's shortest bond.", "A label such as O1 counts that element's sites, in the structure's order.", "A crystal with this formula and space group has been made, but this one began from another, predicted structure, and needn't have the same arrangement of atoms.", "Where the moments lie on non-metals, the gap in r²SCAN can be far narrower than a hybrid functional's."], "caution": "Some of these results are doubtful; see the notes after them.", "structure": {"cell": {"a": 6.618, "b": 11.213, "c": 6.761, "beta": 93.74}, "sites": [["Ba", "4e", 0, 0.1706, 0.25], ["O", "8f", 0.1763, 0.0403, 0.6212], ["O", "8f", 0.1713, 0.263, 0.9373], ["O", "8f", 0.2099, 0.3762, 0.4281]], "relaxed_in": "r²SCAN", "starting_structure": "a calculated one from the Alexandria database"}, "values": {"magnetic_order": "antiferromagnetic", "kind_of_order_is_decided_in_this_method": false, "net_moment_μB_per_formula_unit": 0.0, "site_moments_μB": {"O1": [0.46, -0.46], "O2": [0.33, -0.33], "O3": [0.44, -0.44]}, "list_of_orders": [{"order": "the ground state's order (spins opposed in none of the O1–O1 pairs at 2.91 Å, all at 3.00 Å and all of the O2–O3 pairs at 3.02 Å)", "energy_meV_per_magnetic_atom": -1.6}, {"order": "parallel spins", "energy_meV_per_magnetic_atom": 0}, {"order": "spins opposed in none of the O1–O1 pairs at 2.91 Å, all at 3.00 Å and none of the O2–O3 pairs at 3.02 Å", "energy_meV_per_magnetic_atom": 0.0}]}, "ground_state": {"method": "r²SCAN", "program": "dft", "energy_above_hull_meV_per_atom": 99}, "notes_on_the_results": {"notes": ["A second start reached a lower form with another magnetic state, so the kind of order isn't decided.", "By their coarse meshes of k-points, the list's energies can be several meV off.", "Started from a learned potential's guess instead, DFT relaxes the crystal into another form, with space group C2/c and 16.90 Å³ per atom, which is 3 meV per atom lower. That form is ferromagnetic, with moments of up to 0.45 μB within atomic spheres.", "Another structure of this formula, one from the Materials Project in space group Pbca, lies 27 meV per atom below the crystal.", "Spins are parallel out to 2.91 Å, and opposed in all of the O1–O1 pairs at 3.00 Å and in all of the O2–O3 pairs at 3.02 Å.", "This is the lowest state found from 33 collinear starts. The list's distances and energies, per O, are from rougher runs with fewer k-points, on one structure close to the final one. With the two compared states relaxed and with the full k-points, this state lies 1.1 meV per O below parallel spins. The list leaves out further states, from +0.3 up."]}}